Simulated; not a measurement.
{"formula": "KLiMgBr4", "space_group": "P2_1/m", "property": "orbital make-up of the electronic states", "method": {"name": "r²SCAN+rVV10, with Löwdin's projections of the states", "program": "our DFT code", "known_error": "In our tests on 61 crystals, our DFT code and VASP agreed within 0.05 eV on a centre and 1 point on a share nine times in ten, but another choice of orbitals often changes a share by 10 to 60% of itself, and typically moves a centre by 0.1 eV, or by 0.3 for an early metal's d and 0.7 for a metal's p."}, "notes": ["Our DFT code projects the states on free atoms' orbitals, made orthogonal by Löwdin's method, and our own script averages over energy, so counts and shares are approximate.", "A shell's centre is the mean energy of the middle 80% of its filled states, over all its element's atoms, and its marks are the means around their 10% and 90% points. Its count includes its share of the bonds, so a formally empty shell has one too.", "Energies are from the valence-band top, and states are counted down to −17 eV. A shell may have gaps between its marks, so its centre is a mean and needn't be a level. Weight in a distant band can pull a mark far out, and the centre too.", "The shares of the highest filled and the lowest empty state are means over any states that are degenerate with them. Those within 0.3 eV can differ, since a flatter band nearby can outweigh that state.", "These states are calculated without spin–orbit coupling, which would split Br 4p.", "The remaining notes are on the crystal's structure and ground state.", "The gap of a halide in r²SCAN+rVV10 is typically 25 to 35% too narrow, by our tests."], "caution": "Some of these results are doubtful; see the notes after them.", "structure": {"cell": {"a": 6.566, "b": 7.486, "c": 8.577, "beta": 102.19}, "sites": [["K", "2e", 0.2121, 0.25, 0.0697], ["Li", "2e", 0.2995, 0.25, 0.6593], ["Mg", "2e", 0.7958, 0.25, 0.6587], ["Br", "2e", 0.4895, 0.25, 0.4328], ["Br", "2e", 0.6164, 0.25, 0.8923], ["Br", "4f", 0.0585, 0.0037, 0.7258]], "relaxed_in": "r²SCAN+rVV10", "starting_structure": "a calculated one from the Alexandria database"}, "values": {"filled_shells": {"K 3p": {"electrons_per_atom": 6.0, "centre_eV": -12.18, "lower_mark_eV": -12.2, "upper_mark_eV": -12.1}, "Br 4p": {"electrons_per_atom": 5.7, "centre_eV": -1.35, "lower_mark_eV": -2.5, "upper_mark_eV": -0.5}}, "shares_within_0.3_eV_of_the_valence_band_top_percent": {"Br 4p": 99, "the rest": 1}, "shares_within_0.3_eV_of_the_conduction_band_bottom_percent": {"Br 4p": 6, "the rest": 94}, "shares_of_the_highest_filled_state_percent": {"Br 4p": 99, "the rest": 1}, "shares_of_the_lowest_empty_state_percent": {"Br 4p": 4, "the rest": 96}}, "ground_state": {"method": "r²SCAN+rVV10", "program": "our DFT code", "energy_above_hull_meV_per_atom": 78, "magnetic_order": "none"}, "notes_on_the_results": {"notes": ["The highest energy at which K 3p holds most of the states is −12.11 eV, and the next band begins 8.85 eV above that.", "The rest of the states lies in shells that aren't named, such as most elements' outer s, or in no orbital, as between the atoms. At the conduction-band bottom it is so large that the named shells are a poor description. Most metals' empty p shells aren't projected on, so their neighbours' counts and shares take in part of that weight."]}, "run_times": {"this_property": ["Our DFT code, r²SCAN+rVV10 single point with density of states (14 atoms, 48 k-points, 504-point k-mesh for the density of states): 52 s on 16 vCPUs (Intel Xeon)."]}}